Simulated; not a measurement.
{"formula": "Hf2FeGa", "space_group": "P4/mmm", "property": "optical response and colour of a metal", "method": {"name": "r²SCAN", "program": "dft", "known_error": "In our tests on 21 metals, its reflectance near 633 nm missed the measured one by 4 percentage points in the median, but by 19 to 28 in copper, TiN and AuAl₂, and in an earlier test by 38 in VN."}, "notes": ["The spectrum is that of independent particles, without local fields or spin–orbit coupling. The free electrons' damping isn't calculated, but taken as 0.1 eV. The transitions between bands are smeared by 0.1 eV, and their lifetimes, which would smooth peaks and dips, are left out.", "A reflectance is a flat surface's at normal incidence, and the colour is that of its mirror reflection in daylight. They and ε are means over polarisations. The film is free-standing and has that mean ε, and the sunlight is AM1.5G. The sphere is far smaller than the wavelength, and a value for a range is a mean over photon energy.", "These are the figures of the magnetic order that is given, and can change much with that order. The plasma energy and colour can be far off if the moments are false.", "The lowest plasmon is taken as the first energy at which ε₁ rises through zero with an ε₂ under 2, or under 5 if that zero is sharp. The strongest peak of energy loss can lie far higher. Over 8 eV ε₁ often grazes zero, so the plasmon can be many eV wide, and another zero could have counted. Its energy hasn't been tested against measurement.", "The remaining notes are on the crystal's structure and ground state.", "r²SCAN puts the magnetic metals Cr, Fe and Co too low in energy beside many of their compounds, so one that has been made can seem unstable, most of all where that element is among its competing phases.", "r²SCAN can give a metal moments that are too large, or that the real one lacks, and can choose the wrong order."], "structure": {"cell": {"a": 3.258, "c": 6.442}, "sites": [["Hf", "2g", 0, 0, 0.2339], ["Fe", "1c", 0.5, 0.5, 0], ["Ga", "1d", 0.5, 0.5, 0.5]], "relaxed_in": "r²SCAN", "starting_structure": "a calculated one from the Alexandria database"}, "values": {"unscreened_plasma_energy_of_free_electrons_eV": 2.86, "least_unscreened_plasma_energy_over_polarisations_eV": 1.86, "polarisation_of_plasmon_and_onset": "across c", "lowest_plasmon_eV": 17.57, "interband_onset_eV": null, "reflectance_percent": {"450 nm": 51, "550 nm": 54, "633 nm": 51, "650 nm": 51}, "permittivity_at_633_nm": {"ε1": 12, "ε2": 22}, "interband_ε2": {"0.5 eV": 44, "0.75 eV": 36, "1 eV": 31, "1.25 eV": 26, "1.5 eV": 21, "2 eV": 22, "3 eV": 20, "5 eV": 10}, "colour_CIELAB": {"L*": 78, "a*": -3, "b*": 2, "C*": 3}, "sunlight_absorbed_by_an_opaque_piece_percent": 46, "daylight_through_a_10_nm_film_percent": 17, "width_of_hyperbolic_range_eV": 0.0, "absorption_of_a_small_sphere_in_water_um2_per_um3": {"400 to 700 nm": 10, "700 to 1350 nm": 4.4}, "mean_interband_ε2_from_800_to_2500_nm": 31}, "ground_state": {"method": "r²SCAN", "program": "dft", "energy_above_hull_meV_per_atom": 101, "magnetic_order": "antiferromagnetic"}, "notes_on_the_results": {"notes": ["The free electrons' plasma energy is 2.86 eV (3.2 across c and 1.9 along c). The plasmon is given for light polarised across c, where the crystal conducts best. That polarisation's ε₁ first rises through zero at 0.75 eV, but with an ε₂ of 35 that is too damped to count as a plasmon. The lowest zero that is sharp, or has little loss, is the plasmon at 17.57 eV.", "For light polarised across c, the ε₂ of the transitions between bands is already over 1 at 0.3 eV, the lowest energy that is looked at, so no onset is given. A clear window, in which it stays under 1 just above the plasmon, is looked for only where the plasmon lies under 5 eV.", "At 633 nm, depending on the polarisation, it reflects 50% across c and 52% along c, a contrast of 2 points.", "The absorption of a small sphere of it in water has no strong, clear peak between 0.5 and 5 eV, but rises to 52 μm² per μm³ by 5 eV. The sphere's plasmon needs ε₁ near −3.5 and a small ε₂.", "From 0.3 eV, the lowest energy that is looked at, to 0.74 eV, ε₁ is negative for one polarisation and positive for another, and that is the widest of several such stretches. But to count as hyperbolic it has to be larger in size than ε₂ in both, and no such range is 0.05 eV wide. Within that stretch it comes nearest at 0.30 eV, where ε is −52 + 93i across c and 25 + 45i along c."]}, "run_times": {"this_property": ["r²SCAN single point with independent-particle optics (8 atoms, 1,536 k-points, 768-point k-mesh for the optics, 153 bands, k·p interpolation between the k-points, spin-polarised): 91 s on 16 vCPUs (Intel Xeon)."]}}